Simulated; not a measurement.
{"material": "amorphous SiO₂/largely crystalline HfO₂ with an oxide layer of 50% C and 50% Dy", "family": "dipole layers between amorphous silica and largely crystalline hafnia", "design": {"dopant": "Dy", "codopant": "C", "share": 50}, "added_cations_1e14_per_cm2": {"C": 3.63, "Dy": 3.63}, "method": "Learned potentials made this structure. NEP89 quenched the two films, and PET-MAD relaxed them, and then, with every mass set to 25 u, melted the middle of the stack at 5000 K, held it at 3200 K for 4.5 ps, cooled it to 1400 K in 9 ps and then to 100 K, and relaxed it. r²SCAN in our DFT code at 500 eV (PAW, Γ point, dipole correction) then relaxed it for up to 12 steps, towards 0.12 eV/Å. Atoms tagged 0 stayed where the potentials put them, and those tagged 2 moved as one body. The undoped stacks' and crystalline oxides' values were calculated beforehand in our DFT code, with the same PAW files. A threshold shift is the vacuum step of a blank, which is the same stack with a layer of HfO₂, less this stack's. The learned potential is poor for open 4f shells, so it melted Y in place of Dy, and only the DFT relaxation tells the two apart. There Dy is trivalent, with its 4f electrons held in the core, so their levels are left out of the gap. In trials with C alone, no chain of bonds joined the silica to the hafnia in 12 of 16 cells. The shift of such a cell is that of two separate faces with the oxide between them, and not of a bonded gate stack. About half of the carbon was free CO₂.", "check_against_measurements": "This method missed its check: for six elements, differences between mean shifts were 0.32 V off, where 0.25 was allowed and predicting no change gives 0.44. That supports a large change's direction, and not its size. The other quantities are unchecked. No measured shift was compared for C. Measured with Dy alone, in other stacks: about −0.25 V from a 1 nm cap, of which an unknown share reached the interface (Van Elshocht et al., Journal of Vacuum Science and Technology B 27, 209, 2009).", "limits": "There is no silicon channel, gate metal or fixed charge, and the layer was put at the interface by hand. The potentials have no explicit long-range electrostatics. PET-MAD's energies favour large dipoles more than r²SCAN's do, so it probably exaggerates differences between layers. The slab's free faces can set its gap. The melt's height is fixed by an assumed volume for each oxide, which the added thickness mostly repeats.", "note": "This is one small glass. Its step scatters from glass to glass by 0.6 to 1.2 V, depending on the layer, so only the mean of many is a prediction. A state's shares are as our DFT code divides it among the atoms, and another division would give other shares.", "caution": "Some of these results are doubtful; see the notes after them.", "zero_of_the_shifts": "The blank only adds HfO₂ to HfO₂, which should shift nothing, yet its vacuum step lies 0.26 ± 0.05 V from that of the stack with no layer, for an unknown cause. So the zero of these shifts is unsure by about that much, and those from the blank were mostly more negative than the measured ones.", "threshold_shift_of_all_cells_V": {"mean": -0.302, "standard_error": 0.087, "cells": 124, "mean_from_the_stack_with_no_layer": -0.033}, "r2SCAN": {"vacuum_step_hafnia_less_silica_eV": -1.031, "slab_gap_eV": 4.444, "highest_filled_state_shares": {"O": 0.94, "Si": 0.0, "Hf": 0.04, "Dy": 0.02, "C": 0.0}, "lowest_empty_state_shares": {"O": 0.43, "Si": 0.01, "Hf": 0.48, "Dy": 0.08, "C": 0.0}, "threshold_shift_V": 0.055, "largest_force_left_eV_per_angstrom": 2.113, "dopants": {"C": {"effective_coordination_number": 2.47, "oxygen_bond_angstrom": 1.225, "share_of_its_oxygens_on_Si": 0.0, "share_of_its_oxygens_on_Hf": 0.2}, "Dy": {"effective_coordination_number": 5.0, "oxygen_bond_angstrom": 2.251, "share_of_its_oxygens_on_Si": 0.21, "share_of_its_oxygens_on_Hf": 0.47}}, "Si_O_Si_bridges": 46, "oxygens_on_one_Si": 4, "O_O_bonds": 0}, "structure_from_the_learned_potentials": {"cell_angstrom": [10.5, 10.5, 30.0], "elements": "O O O O O O Si O Si Si Si O O O O O Si Si Si O O O O O O Si Si Si O O O Si O O O O Si O O O O Si O O O O Si Si O O Si Si O O Si O O O O O Si Si Si Si O O O Si O O O Si O O Hf O O Hf O Hf O O O Hf O Hf O O O O Hf O Hf Hf Hf Hf O O O O O O Hf O O O Hf O Hf O O O O Hf O O Hf Hf O O O Hf O O Hf O Hf O O O Hf Hf O O O Hf Hf O O O O Hf O O O Dy O O O Dy O O O C O C O O Dy C O O Dy C O O", "tags": "1011100110110100010100100110001000010111100100001000111100111110010101012111221222212211122121112112112221111211222212122112211221112212211122211111111111111111111111", "positions_angstrom": [[8.122, 2.732, 9.836], [5.072, 6.774, 6.598], [5.755, 3.946, 10.191], [7.491, 6.069, 9.951], [0.803, 5.848, 12.707], [7.881, 7.636, 6.261], [1.552, 8.604, 6.603], [6.485, 8.21, 11.156], [4.449, 4.971, 9.795], [4.148, 9.952, 6.436], [6.852, 0.365, 11.653], [4.956, 6.462, 10.166], [2.979, 3.093, 6.505], [3.802, 2.179, 12.365], [3.766, 5.393, 8.328], [9.77, 1.144, 8.693], [4.413, 2.364, 6.737], [7.422, 8.222, 12.507], [8.202, 1.289, 9.096], [3.295, 4.285, 10.673], [1.189, 4.68, 8.087], [5.832, 3.13, 6.429], [2.52, 10.298, 12.312], [2.469, 7.542, 7.468], [9.342, 5.638, 5.54], [1.339, 6.995, 11.595], [3.859, 0.622, 11.93], [9.357, 4.074, 5.986], [6.7, 7.83, 8.452], [0.802, 9.751, 7.467], [0.686, 8.419, 12.021], [0.252, 5.694, 8.948], [4.373, 0.968, 5.888], [9.897, 6.681, 7.948], [2.63, 5.498, 6.005], [8.54, 7.005, 12.129], [3.447, 0.871, 8.89], [6.964, 2.0, 11.954], [0.764, 10.047, 10.147], [7.982, 4.351, 11.834], [1.204, 6.633, 10.0], [7.42, 2.819, 6.709], [1.883, 1.278, 8.707], [3.039, 4.438, 13.308], [0.444, 3.66, 5.898], [4.423, 2.023, 8.325], [1.805, 4.212, 6.63], [0.62, 0.262, 8.706], [7.844, 9.842, 12.461], [3.784, 10.035, 8.028], [9.432, 7.019, 6.407], [6.34, 7.835, 6.875], [5.354, 0.026, 12.246], [9.791, 5.149, 10.177], [6.359, 7.204, 9.909], [2.85, 6.938, 12.297], [8.34, 2.939, 5.3], [7.462, 1.465, 7.642], [6.745, 8.039, 13.954], [3.907, 0.558, 10.341], [2.847, 3.456, 12.019], [8.554, 5.718, 11.089], [2.315, 5.884, 13.477], [3.541, 6.37, 7.053], [8.438, 3.956, 7.384], [7.373, 0.265, 10.064], [2.795, 9.296, 5.73], [7.068, 3.299, 10.925], [5.598, 9.187, 6.311], [8.085, 0.107, 15.891], [0.24, 7.899, 5.864], [0.972, 10.005, 11.776], [7.858, 3.023, 22.681], [3.62, 3.202, 18.883], [2.439, 6.47, 20.638], [9.023, 4.759, 20.956], [7.857, 10.024, 22.682], [4.019, 1.27, 23.179], [0.674, 3.076, 14.926], [1.353, 6.519, 24.274], [7.901, 1.272, 24.639], [10.385, 6.521, 22.88], [10.384, 3.02, 22.882], [7.608, 3.027, 20.571], [2.648, 4.769, 24.65], [1.354, 3.019, 24.274], [3.63, 6.479, 19.012], [9.627, 6.9, 15.103], [8.987, 1.253, 21.072], [7.901, 4.771, 24.637], [6.608, 3.018, 24.268], [1.25, 8.051, 20.4], [9.271, 4.77, 23.166], [2.386, 3.003, 20.512], [5.096, 4.767, 19.472], [7.576, 9.945, 20.535], [0.207, 1.269, 24.694], [1.386, 5.303, 17.885], [8.073, 7.85, 16.539], [5.461, 1.268, 24.7], [6.499, 1.224, 20.706], [6.486, 8.213, 20.72], [1.354, 10.018, 24.274], [0.207, 4.77, 24.696], [2.607, 6.522, 22.693], [3.744, 8.235, 21.002], [10.259, 4.664, 19.075], [6.497, 4.782, 20.912], [5.073, 1.217, 19.226], [10.384, 10.019, 22.883], [8.954, 10.088, 19.016], [3.764, 1.348, 20.916], [5.132, 10.019, 22.887], [6.608, 6.518, 24.268], [2.648, 1.272, 24.651], [5.46, 8.268, 24.699], [5.022, 8.257, 19.201], [9.271, 1.27, 23.167], [0.963, 10.171, 19.11], [2.606, 3.024, 22.691], [7.858, 6.523, 22.681], [7.725, 6.511, 20.515], [2.414, 6.285, 15.023], [2.649, 8.271, 24.648], [4.02, 8.269, 23.177], [8.997, 8.276, 20.979], [10.242, 8.44, 19.088], [5.461, 4.769, 24.699], [7.9, 8.27, 24.636], [1.227, 1.332, 20.934], [2.383, 10.022, 20.545], [10.254, 1.248, 19.515], [0.206, 8.268, 24.696], [5.132, 3.019, 22.887], [9.27, 6.482, 19.032], [6.608, 10.018, 24.269], [9.272, 8.269, 23.166], [6.233, 6.417, 18.992], [6.228, 9.951, 18.913], [1.022, 2.769, 18.843], [5.132, 6.518, 22.885], [4.019, 4.769, 23.178], [2.606, 10.025, 22.692], [3.763, 4.74, 21.048], [9.018, 2.967, 19.104], [10.11, 2.576, 12.828], [8.975, 3.262, 14.798], [6.155, 3.081, 19.055], [4.503, 0.168, 15.233], [2.415, 7.078, 17.018], [4.655, 8.121, 17.117], [10.084, 3.827, 16.695], [1.206, 4.808, 20.536], [9.048, 0.519, 16.379], [10.482, 0.527, 12.518], [4.27, 1.029, 16.159], [3.733, 10.016, 19.104], [5.154, 1.126, 17.106], [5.932, 9.059, 15.72], [10.02, 3.418, 15.485], [1.335, 3.013, 11.814], [0.614, 8.083, 17.401], [1.919, 3.383, 16.935], [8.861, 7.369, 15.814], [3.233, 1.759, 16.153], [10.016, 0.948, 16.841]]}, "structure_after_r2SCAN": {"cell_angstrom": [10.5, 10.5, 30.0], "elements": "O O O O O O Si O Si Si Si O O O O O Si Si Si O O O O O O Si Si Si O O O Si O O O O Si O O O O Si O O O O Si Si O O Si Si O O Si O O O O O Si Si Si Si O O O Si O O O Si O O Hf O O Hf O Hf O O O Hf O Hf O O O O Hf O Hf Hf Hf Hf O O O O O O Hf O O O Hf O Hf O O O O Hf O O Hf Hf O O O Hf O O Hf O Hf O O O Hf Hf O O O Hf Hf O O O O Hf O O O Dy O O O Dy O O O C O C O O Dy C O O Dy C O O", "tags": "1011100110110100010100100110001000010111100100001000111100111110010101012111221222212211122121112112112221111211222212122112211221112212211122211111111111111111111111", "positions_angstrom": [[8.177, 2.708, 9.879], [5.072, 6.774, 6.598], [5.775, 3.895, 10.119], [7.486, 6.013, 9.873], [0.725, 5.732, 12.577], [7.881, 7.636, 6.261], [1.552, 8.604, 6.603], [6.5, 8.195, 11.069], [4.464, 4.917, 9.756], [4.148, 9.952, 6.436], [6.849, 0.328, 11.58], [4.971, 6.394, 10.181], [2.979, 3.093, 6.505], [3.828, 2.08, 12.294], [3.766, 5.393, 8.328], [9.77, 1.144, 8.693], [4.413, 2.364, 6.737], [7.458, 8.218, 12.395], [8.202, 1.289, 9.096], [3.309, 4.167, 10.555], [1.189, 4.68, 8.087], [5.832, 3.13, 6.429], [2.488, 10.189, 12.244], [2.469, 7.542, 7.468], [9.342, 5.638, 5.54], [1.276, 6.97, 11.573], [3.857, 0.501, 11.941], [9.357, 4.074, 5.986], [6.7, 7.83, 8.452], [0.802, 9.751, 7.467], [0.632, 8.379, 12.008], [0.252, 5.694, 8.948], [4.373, 0.968, 5.888], [9.897, 6.681, 7.948], [2.63, 5.498, 6.005], [8.565, 7.002, 12.011], [3.447, 0.871, 8.89], [6.929, 1.963, 11.909], [0.738, 9.995, 10.114], [7.953, 4.344, 11.794], [1.19, 6.637, 9.977], [7.42, 2.819, 6.709], [1.883, 1.278, 8.707], [3.009, 4.284, 13.125], [0.444, 3.66, 5.898], [4.423, 2.023, 8.325], [1.805, 4.212, 6.63], [0.62, 0.262, 8.706], [7.902, 9.828, 12.325], [3.784, 10.035, 8.028], [9.432, 7.019, 6.407], [6.34, 7.835, 6.875], [5.383, -0.08, 12.158], [9.791, 5.104, 10.148], [6.356, 7.154, 9.874], [2.773, 6.851, 12.306], [8.34, 2.939, 5.3], [7.462, 1.465, 7.642], [6.737, 8.074, 13.8], [3.888, 0.5, 10.332], [2.848, 3.287, 11.852], [8.54, 5.692, 11.026], [2.229, 5.669, 13.317], [3.541, 6.37, 7.053], [8.438, 3.956, 7.384], [7.335, 0.256, 9.992], [2.795, 9.296, 5.73], [7.052, 3.274, 10.908], [5.598, 9.187, 6.311], [7.993, 0.246, 15.237], [0.24, 7.899, 5.864], [0.937, 9.963, 11.741], [7.852, 2.843, 21.748], [3.608, 3.165, 17.943], [2.365, 6.171, 19.639], [8.992, 4.578, 20.058], [7.851, 9.844, 21.749], [4.013, 1.09, 22.245], [0.662, 3.156, 14.411], [1.348, 6.339, 23.34], [7.895, 1.092, 23.706], [10.38, 6.341, 21.947], [10.379, 2.84, 21.949], [7.593, 2.832, 19.647], [2.642, 4.589, 23.717], [1.348, 2.839, 23.341], [3.743, 6.326, 18.156], [9.017, 6.394, 14.755], [8.996, 1.076, 20.131], [7.895, 4.591, 23.704], [6.602, 2.838, 23.335], [1.32, 7.87, 19.304], [9.265, 4.59, 22.233], [2.385, 2.838, 19.618], [5.128, 4.617, 18.562], [7.613, 9.806, 19.603], [0.202, 1.089, 23.761], [1.486, 5.481, 17.614], [7.941, 7.933, 16.177], [5.456, 1.088, 23.766], [6.488, 1.022, 19.786], [6.508, 8.096, 19.833], [1.348, 9.838, 23.341], [0.201, 4.59, 23.763], [2.602, 6.343, 21.759], [3.731, 8.069, 20.095], [10.229, 4.521, 18.343], [6.507, 4.604, 19.993], [5.063, 1.044, 18.326], [10.378, 9.839, 21.95], [8.948, 9.99, 18.072], [3.784, 1.217, 19.98], [5.126, 9.839, 21.954], [6.602, 6.338, 23.334], [2.643, 1.092, 23.718], [5.455, 8.088, 23.766], [5.019, 8.061, 18.409], [9.265, 1.09, 22.233], [0.959, 10.014, 18.164], [2.6, 2.844, 21.758], [7.853, 6.343, 21.748], [7.72, 6.361, 19.609], [2.312, 5.85, 14.894], [2.643, 8.092, 23.715], [4.015, 8.089, 22.244], [9.016, 8.15, 20.048], [10.183, 8.311, 18.131], [5.455, 4.589, 23.766], [7.894, 8.091, 23.703], [1.235, 1.155, 19.996], [2.356, 9.819, 19.624], [10.293, 1.122, 18.569], [0.201, 8.088, 23.763], [5.126, 2.839, 21.954], [9.258, 6.332, 18.193], [6.602, 9.838, 23.335], [9.266, 8.089, 22.233], [6.274, 6.274, 18.105], [6.231, 9.787, 17.888], [1.04, 2.72, 17.96], [5.127, 6.338, 21.952], [4.013, 4.589, 22.245], [2.6, 9.845, 21.759], [3.769, 4.565, 20.115], [9.003, 2.8, 18.198], [10.002, 2.546, 12.459], [8.963, 3.245, 14.468], [6.141, 2.881, 18.148], [4.12, 0.069, 14.41], [2.369, 7.25, 16.449], [4.519, 8.069, 16.358], [10.219, 4.177, 16.122], [1.151, 4.523, 19.891], [9.024, 0.583, 15.639], [10.433, 0.486, 12.456], [4.039, 1.0, 15.293], [3.73, 9.857, 18.227], [5.027, 0.966, 16.18], [5.856, 9.328, 15.386], [10.053, 3.543, 15.019], [1.355, 2.846, 11.604], [0.407, 8.0, 16.383], [2.111, 3.661, 16.213], [8.475, 7.168, 15.438], [3.13, 1.853, 15.337], [10.055, 0.953, 16.014]]}, "notes_on_the_results": {"known_limit": "Where our DFT code holds a lanthanide's 4f shell in the core, it uses pslibrary's PAW files with an added f projector. That projector was set by agreement with VASP, so a repeat in VASP isn't wholly independent. "}, "run_times": ["melt and quench of 2 cells with the learned potential PET-MAD, 64 runs (166 atoms): 3,417 to 6,874 s each on 4 vCPUs (AMD EPYC, Intel Xeon).", "r²SCAN relaxation in our DFT code, 124 runs (166 atoms): 164 to 922 s each on 16 vCPUs (AMD EPYC, Intel Xeon).", "HSE06 single point in our DFT code, 4 runs (166 atoms): 474 to 797 s each on 16 vCPUs (AMD EPYC, Intel Xeon)."]}